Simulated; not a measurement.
{"formula": "Ca8Sb5P", "space_group": "I-4", "property": "Mössbauer parameters", "of": {"nucleus": "121Sb"}, "method": {"name": "r²SCAN+rVV10", "program": "dft", "known_error": "In our tests its isomer shifts missed 16 measured ones by 0.5 mm/s on average, and its quadrupole couplings missed 83 measured ones of various elements, three of them Sb's, by 10% in the median."}, "notes": ["The parameters are for atoms at rest. Velocities are for the γ ray of 37.13 keV. The coupling is eQVzz, for the ground level's tabulated quadrupole moment Q of −543 mb (Stone, IAEA, INDC(NDS)-0833, 2021). A site's number counts its element's sites in the structure's order.", "The isomer shift is against InSb, from the density at the nucleus by a straight line that is fitted to the measured shifts of 16 sites. In our tests that line put InSb itself at +0.47 mm/s, and not at zero. How well it ranks similar crystals hasn't been tested.", "Spin–orbit coupling is left out, which can move the gradients at and beside Sb. In our tests it moved some heavy elements' by next to nothing, and Bi's in Bi₂Se₃ by over half.", "Where the asymmetry is near 1, the signs and Vzz's axis say little."], "structure": {"cell": {"a": 9.272, "c": 9.381}, "sites": [["Ca", "8g", 0.0699, 0.1931, 0.3012], ["Ca", "8g", 0.0741, 0.3292, 0.9579], ["Sb", "2a", 0, 0, 0], ["Sb", "8g", 0.122, 0.2516, 0.6296], ["P", "2c", 0, 0.5, 0.25]], "relaxed_in": "r²SCAN+rVV10", "starting_structure": "a calculated one from the Alexandria database"}, "values": {"sites": {"Sb1": {"isomer_shift_mm_per_s": 0.79, "quadrupole_coupling_mm_per_s": -2.9, "Vzz_1e21_V_per_m2": 6.63, "asymmetry": 0, "Vzz_axis": "along c"}, "Sb2": {"isomer_shift_mm_per_s": 1.01, "quadrupole_coupling_mm_per_s": 3.87, "Vzz_1e21_V_per_m2": -8.82, "asymmetry": 0.84, "Vzz_axis": "at 25° to its shortest bond (to Ca)"}}, "mean_isomer_shift_mm_per_s": 0.96}, "ground_state": {"method": "r²SCAN+rVV10", "program": "dft", "energy_above_hull_meV_per_atom": 47, "magnetic_order": "none"}, "notes_on_the_results": {"notes": ["By Löwdin's projections, Sb1's valence shell holds 1.60 s and 4.08 p electrons, of which the p orbital along the axis of Vzz holds 1.34 electrons, and the two across it 1.37 each on average; Sb2's valence shell holds 1.58 s and 4.12 p electrons, of which the p orbital along the axis of Vzz holds 1.42 electrons, and the two across it 1.35 each on average. These counts move charge from anions to cations, so they compare only between sites with like neighbours, and to about 0.03 electron. In our tests an imbalance of under 0.2 electron followed the gradient poorly. In a few test crystals an s electron was worth about −19 mm/s of shift, and a p electron +1.", "The remaining notes are on the crystal's structure and ground state.", "The ground state's Fermi level lies about 0.7 eV below a gap of about 1.4 eV, with 2 holes between them for every 14 atoms."]}, "run_times": {"this_property": ["r²SCAN+rVV10 single point with electric field gradients, 2 runs (14 atoms): 17 s (6×6×6 k-mesh) and 25 s (500 k-points) on 16 vCPUs (AMD EPYC).", "r²SCAN+rVV10 single point (14 atoms, 6×6×6 k-mesh): 25 s on 16 vCPUs (AMD EPYC).", "Together these used 18 vCPU-minutes."]}}